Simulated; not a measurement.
{"formula": "RbRuF6", "space_group": "R-3m", "property": "Bader charges", "method": {"name": "r²SCAN, with Bader's analysis of the density", "program": "our DFT code", "known_error": "In our tests on over 100 crystals, our DFT code's and VASP's mean charges of an element differed by 0.01 e in the median, and by about 0.3 e at most, in perchlorates, where our DFT code's match a calculation with all the electrons."}, "notes": ["A Bader charge is not an oxidation state: in a salt it's usually smaller, and in an alloy it also counts how the atoms share the space.", "Our own script averages the atoms' charges, and gives any maximum of the density on a bond between two like atoms of a non-metal or metalloid to those atoms.", "The remaining notes are on the crystal's structure and ground state.", "r²SCAN can choose the wrong magnetic order, or give one to a crystal that really has none."], "caution": "The crystal's structure or ground state is in some doubt; see the notes after the results.", "values": {"mean_charges_e": {"Rb": 0.95, "Ru": 2.54, "F": -0.58}, "mean_basin_volumes_Å3": {"Rb": 25.1, "Ru": 9.3, "F": 15.9}}, "structure": {"cell": {"a": 7.708, "c": 7.566}, "sites": [["Rb", "3a", 0, 0, 0], ["Ru", "3b", 0, 0, 0.5], ["F", "18h", 0.113, 0.887, 0.6456]], "relaxed_in": "r²SCAN", "starting_structure": "a calculated one from the Materials Project"}, "ground_state": {"method": "r²SCAN", "program": "our DFT code", "energy_above_hull_meV_per_atom": 0, "magnetic_order": "antiferromagnetic"}, "notes_on_the_results": {"notes": ["The remaining notes are on the crystal's structure and ground state.", "Without a U, the gap in r²SCAN of a compound with moments on an open d shell can be several times too narrow.", "The ground state leaves out spin–orbit coupling, which is strong on Ru, and can change or remove the moments, and with them the order and any gap."]}, "run_times": {"this_property": ["Our DFT code, r²SCAN single point with Bader charges (16 atoms, 175 k-points, spin-polarised): 11 s on 16 vCPUs (AMD EPYC)."]}}